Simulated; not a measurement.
{"title": "H₂O breaking the Si–Si chain bond of (*Si)(*SiH)Si(OH)₂, with a second H₂O as the proton's relay, on Si(110), with one H on each top Si atom (after 1 H₂O)", "sort": "cleavage of a chain bond", "process": "chemical etching, by neutral molecules or atoms in a vacuum, with no ions, light or solvent", "equation": "(*Si)(*SiH)Si(OH)₂ + H₂O(g) + H₂O(g) → (*Si)Si(OH)₃ + *SiH₂ + H₂O(g)", "notation": "A star marks an atom that is bound to the rest of the solid, a dot a dangling bond, and (g) one molecule or atom in the gas.", "surface": "Si(110), with one H on each top Si atom. On the reacting Si atom, OH took the place of H. The surface had already been through (*Si)(*SiH)₂Si(OH) + H₂O(g) → (*Si)(*SiH)Si(OH)₂ + *SiH₂. Each earlier step gave the lowest such product that a search found, whatever its barrier.", "molecules": ["H₂O, water"], "series": [{"series": "A molecule breaks one of a surface atom's bonds (the etchant: H₂O; the surface: Si(110), with one H on each top Si atom; the site: 1; the bond: to *SiH (a chain bond); the atom's end groups: (OH)₂; the atom's bonds to the solid: 2; the earlier steps: 1 × H₂O)", "what_changes": "the proton's relay", "here": "H₂O"}, {"series": "A molecule breaks one of a surface atom's bonds (the etchant: H₂O; the proton's relay: H₂O; the surface: Si(110), with one H on each top Si atom; the site: 1; the atom's end groups: (OH)₂; the atom's bonds to the solid: 2; the earlier steps: 1 × H₂O; the kind of bond: one to the solid)", "what_changes": "the bond", "here": "to *SiH (a chain bond)"}, {"series": "A molecule breaks one of a surface atom's bonds (the etchant: H₂O; the proton's relay: H₂O; the atom's end groups: (OH)₂; the atom's bonds to the solid: 2; the earlier steps: 1 × H₂O; the kind of bond: one to the solid)", "what_changes": "the surface and its site, and where an atom has unlike bonds the one that breaks", "here": "Si(110), with one H on each top Si atom; site 1; (*Si)(*SiH)Si(OH)₂; bond to *SiH (a chain bond)"}, {"series": "A molecule breaks one of a surface atom's bonds (the etchant: H₂O; the proton's relay: H₂O; the surface: Si(110), with one H on each top Si atom; the site: 1; the atom's end groups at first: (OH); the kind of bond: one to the solid; the earlier steps' gas: H₂O)", "what_changes": "the number of earlier steps on that atom, and where an atom has unlike bonds the one that breaks", "here": "1, (*Si)(*SiH)Si(OH)₂, bond to *SiH (a chain bond)"}], "method": {"slab": "The slab was cut from the bulk crystal, with 5 atomic layers and an H-capped back. The lowest layer and its H are held. For this record DFT relaxed all but the 24 held atoms of the slab's 88 (Si₆₀H₂₆O₂), in a periodic cell of 11.53 by 10.87 Å at 90° (1.25 nm²) that is 27.5 Å high. The cell's sides and the held atoms' places were set beforehand, with our DFT code, another plane-wave PAW code.", "dft": "Plane-wave PAW DFT in VASP 6.6.1, with a cutoff of 500 eV, a 2×2 mesh of k-points shifted from Γ by 0.5 and 0.5 of a step, Gaussian smearing of 0.01 eV and a dipole correction. Each gas is one molecule in a box, at the same cutoff. The PAW datasets are VASP's H_GW, O_GW_new and Si, whose projectors are applied in real space on slabs. Structures were converged on r²SCAN+rVV10's own forces, to 0.03 eV/Å unless a doubt says otherwise, by our optimiser, in which a learned potential only chooses the next point. Each energy is then a single point from a fresh start, with its total moment held at a whole number. Where a closed shell on a slab had orbitals that polarise easily, or a narrow gap, a start with opposed moments was tried too, and a triplet if that won, if the gap was narrow or, in r²SCAN+rVV10, if one atom had filled and empty levels close together. A molecule with a small gap was tried at other total moments. Other methods began from r²SCAN+rVV10's moments, and on a slab kept an open shell's total. The lowest state is given, and that search can miss a lower one. The values in HSE06-D3(BJ), rev-vdW-DF2 and RPBE are such single points on r²SCAN+rVV10's structures, and not those methods' own minima or saddles. RPBE has no dispersion term, so can put a state that dispersion binds, as it does a large adsorbed molecule, far too high. The values on a finer k-mesh are single points on the same structures. Short launches in RPBE start each run, seed its spins, and print the charges of r²SCAN+rVV10's orbitals, which they then hold still. Their energies and forces, of which VASP can warn, aren't used. HSE06's exact exchange is on VASP's coarser grid (PRECFOCK = Fast), which by an estimate puts about 1% of such cases off by 0.02 to 0.05 eV, or over 10% of a small value.", "search": "Paths were searched with the potential PET-MAD (PET-MAD-S 1.6, learned from r²SCAN without spin), with D3(BJ) added. From 1 choice of reacting atoms it relaxed 226 poses with the bonds half made, tried to climb from 27 of them to saddles, and drove the bonds from 16 other starts, and found 6 paths, repeats included. 4 of the lowest paths were then tried in DFT. The record gives one that runs downhill from the gas if there is one, and otherwise the lowest, preferring those without side reactions. Each saddle has a negative curvature in DFT, and was followed down on both sides. A lower path, or another reaction altogether, may exist. Any barrier between the gas and the path's start wasn't searched for in DFT. Beside those counts, a second search from 40 new starts, with another learned potential, offered DFT no further path. The lowest product was also sought by a second search, from new starts. Adsorbed forms were then sought again, by 236 relaxations on PET-MAD, this time also keeping those in which a proton passes to a base. DFT relaxed none of the new forms.", "clusters": "A value “on a cluster” is the slab's in HSE06-D3(BJ), plus the named method's less HSE06-D3(BJ)'s on H16O4Si5, which is cut from each structure around the reacting atoms, with H on its 8 cut bonds. A gas is its own cluster. Those runs are PySCF's, all-electron and scalar-relativistic (X2C), with density fitting and no counterpoise correction. The functionals are in x2c-TZVPPall with added diffuse functions, and the VV10 and rVV10 terms are evaluated on densities that were converged without them. CCSD(T) is on restricted Hartree–Fock orbitals in x2c-TZVPPall, with a frozen core, and without the empty natural orbitals that MP2 and HSE06 hardly fill. MP2 adds those orbitals and the step to x2c-QZVPPall with diffuse functions, without extrapolating. Whatever the cluster leaves out, such as most of a molecule's binding by dispersion, stays the hybrid's. As a test of the cut, the change from r²SCAN+rVV10 to HSE06-D3(BJ) in the barrier differs by 0.03 eV between cluster and slab, or 2% of that value. In six steps of deposition, ωB97M-V's values on a cluster lay a mean 0.07 eV (6%) from its values on the whole slab in our DFT code, mostly binding more, and 0.19 eV (25%) for one adsorption.", "zero_point_terms": "They are harmonic, from the vibrations of 17 atoms at and around the reacting bonds, with all the others held. DFT's are from central differences of 0.03 Å, which soften the turning of an X–H, so that a free H₂'s or HF's reads up to about 200i cm⁻¹. "}, "known_errors": ["Where 17 saddles from the same search were set against experiments, mostly for small molecules on silicon and metals, r²SCAN+rVV10's energy from the gas was off by 0.38 eV on average (70% of their mean size), and too low in 16. Against seven measured activation energies of eliminations from silanes, halodisilanes and germanes in the gas, r²SCAN+rVV10 with zero-point terms was off by 0.18 eV on average (8%), and missed our mark on the changes between like reactions (0.28 eV off, or about 100% of their mean size). On those molecules ωB97M-V (7%) and CCSD(T) (5%) met our marks. The highest step of one atom's removal didn't predict the measured activation energies of eight whole etches of Si and SiO₂, and missed our mark. Three of those, all by halogens or their atoms, had a stage for which no path to a stable product was found, and the other five were off by 0.8 eV on average (about 80%). These checks, and any counts of repeated searches, are from calculations in our DFT code, another code. The quickest 26 of 28 steps that were searched afresh in both codes had the same sort of outcome, though in one a search found only a part of the path. Their r²SCAN+rVV10 barriers and other energies differed by a mean 0.018 eV (under 2%), and by at most 0.05 eV but for two reaction energies (0.13 and 0.28 eV), whose searches probably found different products. The other 2 weren't compared.", "In a random 44 steps with a whole barrier, a harder search from another seed moved that by a mean 0.04 eV (3%), and lowered no highest saddle by over 0.05 eV, but in two it found only a barrier 0.3 or 0.5 eV (5 or 48%) higher. Of eight with a partial or stray path, it lowered one by 1.05 eV (75% of those barriers' mean). Of 11 with no barrier, it gave a saddle in one. ", "Energies are electronic ones, extrapolated to no smearing, with no zero-point, thermal or entropy terms and no spin–orbit coupling. They hold for this slab and coverage, and the slab's size wasn't varied for this case.", "A lower adsorbed form may still lie nearby. ", "A surface that earlier steps prepared may not be in its lowest form. ", "An earlier step can leave the site far uphill, by up to 4 eV on diamond and SiC and about 1 eV on H-ended (110) faces of Si and Ge. The next step can relieve that strain, which may then be half or more of its reaction energy."], "reacting_bonds": {"mechanism_searched": "The reacting Si atom gains OH, and the Si atom from which it parts gains H. The proton goes by way of a second H₂O, which takes it and gives up one of its own.", "site_and_mechanism": "by a relay", "bonds_to_form": ["Si49–O89", "O92–H90", "Si58–H93"], "bonds_to_break": ["O89–H90", "O92–H93", "Si49–Si58"]}, "outcome": "One saddle was found on the path.", "values": [{"quantity": "barrier", "definition": "The energy of the saddle less that of the adsorbed complex. The path itself starts 0.24 eV above the latter, and no barrier between those two was calculated.", "eV": {"r²SCAN+rVV10": 1.86, "CCSD(T) on a cluster": 2.15, "HSE06-D3(BJ)": 1.96, "rev-vdW-DF2": 1.85, "RPBE": 2.33, "ωB97M-V on a cluster": 2.0, "r²SCAN+rVV10 on a finer k-mesh": 1.86}, "agreement": "The slab's 3 methods with dispersion span 0.11 eV, or 6% of r²SCAN+rVV10's value.", "zero_point_term_to_add_eV": {"r²SCAN+rVV10": -0.1}}, {"quantity": "saddle's energy from the gas", "definition": "The energy of the saddle less that of the reactants apart. It's negative where the saddle lies below the gas's level.", "eV": {"r²SCAN+rVV10": 0.84, "CCSD(T) on a cluster": 1.29, "HSE06-D3(BJ)": 1.0, "rev-vdW-DF2": 0.88, "RPBE": 1.91, "ωB97M-V on a cluster": 1.11, "r²SCAN+rVV10 on a finer k-mesh": 0.83}, "agreement": "The slab's 3 methods with dispersion agree on the sign, and span 0.16 eV, or 19% of r²SCAN+rVV10's value. RPBE, without dispersion, has the same sign as r²SCAN+rVV10.", "zero_point_term_to_add_eV": {"r²SCAN+rVV10": 0.08}}, {"quantity": "reverse barrier", "definition": "The energy of the saddle less that of the path's end.", "eV": {"r²SCAN+rVV10": 1.34, "CCSD(T) on a cluster": 1.79, "HSE06-D3(BJ)": 1.35, "rev-vdW-DF2": 1.23, "RPBE": 1.37, "ωB97M-V on a cluster": 1.7, "r²SCAN+rVV10 on a finer k-mesh": 1.35}, "agreement": "The slab's 3 methods with dispersion span 0.12 eV, or 9% of r²SCAN+rVV10's value.", "zero_point_term_to_add_eV": {"r²SCAN+rVV10": 0.0}}, {"quantity": "adsorption energy", "definition": "The energy of the adsorbed complex less that of the reactants apart. It's negative where the gas binds, before it reacts. Only places near the reacting sites were searched.", "eV": {"r²SCAN+rVV10": -1.02, "CCSD(T) on a cluster": -0.86, "HSE06-D3(BJ)": -0.96, "rev-vdW-DF2": -0.96, "RPBE": -0.41, "ωB97M-V on a cluster": -0.89, "r²SCAN+rVV10 on a finer k-mesh": -1.02}, "agreement": "The slab's 3 methods with dispersion agree on the sign, and span 0.06 eV, or 6% of r²SCAN+rVV10's value. RPBE, without dispersion, has the same sign as r²SCAN+rVV10.", "zero_point_term_to_add_eV": {"r²SCAN+rVV10": 0.18}}, {"quantity": "reaction energy", "definition": "The energy of the products apart less that of the reactants apart. It's negative where the step releases energy. The surface after was relaxed from this path's end, and may not be in its lowest form.", "eV": {"r²SCAN+rVV10": -0.34, "CCSD(T) on a cluster": -0.38, "HSE06-D3(BJ)": -0.19, "rev-vdW-DF2": -0.21, "RPBE": 0.44, "ωB97M-V on a cluster": -0.44, "r²SCAN+rVV10 on a finer k-mesh": -0.35}, "agreement": "The slab's 3 methods with dispersion agree on the sign, and span 0.15 eV, or 44% of r²SCAN+rVV10's value. RPBE, without dispersion, has the opposite sign to r²SCAN+rVV10.", "zero_point_term_to_add_eV": {"r²SCAN+rVV10": 0.03}}, {"quantity": "reaction energy before anything leaves", "definition": "The energy of the path's end less that of the reactants apart.", "eV": {"r²SCAN+rVV10": -0.51, "CCSD(T) on a cluster": -0.51, "HSE06-D3(BJ)": -0.34, "rev-vdW-DF2": -0.34, "RPBE": 0.54, "ωB97M-V on a cluster": -0.59, "r²SCAN+rVV10 on a finer k-mesh": -0.51}, "agreement": "The slab's 3 methods with dispersion agree on the sign, and span 0.17 eV, or 33% of r²SCAN+rVV10's value. RPBE, without dispersion, has the opposite sign to r²SCAN+rVV10.", "zero_point_term_to_add_eV": {"r²SCAN+rVV10": 0.08}}, {"quantity": "desorption energy of what leaves", "definition": "The energy of the products apart less that of the path's end. It includes the surface's relaxation afterwards, and no barrier to it was searched for.", "eV": {"r²SCAN+rVV10": 0.16, "CCSD(T) on a cluster": 0.13, "HSE06-D3(BJ)": 0.15, "rev-vdW-DF2": 0.13, "RPBE": -0.1, "ωB97M-V on a cluster": 0.15, "r²SCAN+rVV10 on a finer k-mesh": 0.16}, "agreement": "The slab's 3 methods with dispersion agree on the sign, and span 0.03 eV, or 19% of r²SCAN+rVV10's value. RPBE, without dispersion, has the opposite sign to r²SCAN+rVV10.", "zero_point_term_to_add_eV": {"r²SCAN+rVV10": -0.04}}], "rate_constants": {"about": "log₁₀ of rates in s⁻¹ over one saddle at one site, by harmonic transition-state theory. Each takes its method's energies, and r²SCAN+rVV10's quantum vibrations of the atoms that the zero-point terms cover, with those under 50 cm⁻¹ raised to that. The spread is that of the methods with dispersion. It isn't the whole error, since tunnelling, other paths, anharmonic motion and the other atoms' entropy are left out. None is given where a barrier is too low for the theory, or from a molecule that the method binds by under 3kT. They haven't been checked against measurements, and aren't rates of growth or etching.", "tables": [{"of": "From the adsorbed complex over the saddle. The molecule can desorb instead, so this doesn't rank gases by how readily they react.", "rates": [{"celsius": 25, "log10_per_second": {"r²SCAN+rVV10": -18.2, "CCSD(T) on a cluster": -23.2, "HSE06-D3(BJ)": -19.9, "rev-vdW-DF2": -18.0, "RPBE": -26.2, "ωB97M-V on a cluster": -20.6}, "spread_in_decades": 5.2}, {"celsius": 250, "log10_per_second": {"r²SCAN+rVV10": -5.7, "CCSD(T) on a cluster": -8.5, "HSE06-D3(BJ)": -6.7, "rev-vdW-DF2": -5.6, "RPBE": -10.2, "ωB97M-V on a cluster": -7.0}, "spread_in_decades": 2.9}, {"celsius": 600, "log10_per_second": {"r²SCAN+rVV10": 1.0, "CCSD(T) on a cluster": -0.7, "HSE06-D3(BJ)": 0.4, "rev-vdW-DF2": 1.0, "RPBE": -1.7, "ωB97M-V on a cluster": 0.2}, "spread_in_decades": 1.7}]}, {"of": "Backwards from the path's end over the saddle. The molecule can desorb instead, so this doesn't rank gases by how readily they react.", "rates": [{"celsius": 25, "log10_per_second": {"r²SCAN+rVV10": -12.1, "CCSD(T) on a cluster": -19.7, "HSE06-D3(BJ)": -12.2, "rev-vdW-DF2": -10.2, "RPBE": null, "ωB97M-V on a cluster": -18.2}, "spread_in_decades": 9.5}]}]}, "notes": ["A separate search over sites and conformers found no product of this equation alone that lies more than 0.05 eV below this path's."], "states": {"about": "All of these are r²SCAN+rVV10's, unless a key names another method. An atom's number is its place in the cell, and a bonded neighbour is any atom within about 1.3 times the sum of the covalent radii, which at a saddle can be a mere contact. Energies count from the surface before the step, with any arriving gas far away. An imaginary wavenumber is from DFT's curvature along a direction that the optimiser's model gave, so its size is roughly a lower limit. Stiff vibrations are the harmonic ones above 1300 cm⁻¹, of the atoms around the reacting bonds alone. A slab's gap and edges are those of the whole thin slab at its k-points, surface states and underside included, so they aren't the material's own. Those points omit Γ, so they can overstate even the slab's gap, and serve only to compare states. Where a molecule has no bound empty level, its LUMO is a state of its box. The dipole is the whole cell's, and is positive where its positive end is on top. Bader's charges are left out where their basins were doubtful, and on a slab with covalent bonds between like atoms, where their signs can mislead. Hirshfeld's are on another scale, and are usually several times smaller. ", "in_order": [{"state": "the surface before the step", "is": "a minimum", "lengths_Å": {"Si49–Si58": 2.37}, "stiff_vibrations_per_cm": [2089, 2143, 3754, 3783], "bonded_neighbours_Å": {"Si49": "O84 1.66, O86 1.67, Si58 2.37, Si46 2.41", "Si58": "H81 1.50, Si51 2.35, Si40 2.36, Si49 2.37"}, "hirshfeld_charges_e": {"Si49": 0.29, "Si58": 0.06}, "gap_eV": {"r²SCAN+rVV10": 2.04, "HSE06-D3(BJ)": 2.48}, "band_edges_from_the_vacuum_eV": {"r²SCAN+rVV10": {"highest_filled": -5.18, "lowest_empty": -3.14}, "HSE06-D3(BJ)": {"highest_filled": -5.43, "lowest_empty": -2.95}}, "dipole_e_Å": 0.07}, {"state": "the first arriving gas", "is": "a molecule of H₂O", "lengths_Å": {"O89–H90": 0.96}, "stiff_vibrations_per_cm": [1629, 3778, 3882], "bonded_neighbours_Å": {"O89": "H90 0.96, H91 0.96", "H90": "O89 0.96"}, "hirshfeld_charges_e": {"O89": -0.31, "H90": 0.15}, "homo_lumo_gap_eV": {"r²SCAN+rVV10": 7.19, "HSE06-D3(BJ)": 7.95}}, {"state": "the second arriving gas", "is": "a molecule of H₂O", "lengths_Å": {"O92–H93": 0.96}, "stiff_vibrations_per_cm": [1629, 3778, 3882], "bonded_neighbours_Å": {"O92": "H93 0.96, H94 0.96", "H93": "O92 0.96"}, "hirshfeld_charges_e": {"O92": -0.31, "H93": 0.15}, "homo_lumo_gap_eV": {"r²SCAN+rVV10": 7.19, "HSE06-D3(BJ)": 7.95}}, {"state": "the adsorbed complex", "is": "a minimum off the path, the lowest that was found with the gas whole, which may lie at another site", "energy_eV": -1.02, "lengths_Å": {"O92–H90": 1.69, "O89–H90": 0.99, "O92–H93": 0.98, "O89–H88": 1.61, "H93–O84": 1.82}, "bonded_neighbours_Å": {"O84": "H85 0.97, Si49 1.68", "H88": "O86 1.00", "O89": "H91 0.96, H90 0.99", "H90": "O89 0.99", "O92": "H94 0.96, H93 0.98", "H93": "O92 0.98"}, "hirshfeld_charges_e": {"O84": -0.25, "H88": 0.11, "O89": -0.24, "H90": 0.11, "O92": -0.25, "H93": 0.11}, "gap_eV": {"r²SCAN+rVV10": 2.03, "HSE06-D3(BJ)": 2.47}, "dipole_e_Å": 0.14}, {"state": "the path's start", "is": "a minimum", "energy_eV": -0.78, "lengths_Å": {"Si49–O89": 3.71, "O92–H90": 1.77, "Si58–H93": 3.36, "O89–H90": 0.98, "O92–H93": 0.96, "Si49–Si58": 2.38}}, {"state": "the saddle", "is": "a saddle", "energy_eV": 0.84, "lengths_Å": {"Si49–O89": 1.71, "O92–H90": 1.07, "Si58–H93": 2.0, "O89–H90": 1.4, "O92–H93": 1.09, "Si49–Si58": 3.12}, "angles_deg": {"H90–O89–Si49": 116, "Si58–Si49–O89": 98, "O89–H90–O92": 161, "H93–O92–H90": 95, "O92–H93–Si58": 178, "Si49–Si58–H93": 66}, "imaginary_wavenumber_per_cm": 273, "bonded_neighbours_Å": {"Si49": "O84 1.64, O86 1.66, O89 1.71, Si46 2.52", "Si58": "H81 1.52, Si40 2.35, Si51 2.35", "O89": "H91 0.97, Si49 1.71", "H90": "O92 1.07", "O92": "H94 0.97, H90 1.07, H93 1.09", "H93": "O92 1.09"}, "hirshfeld_charges_e": {"Si49": 0.39, "Si58": -0.03, "O89": -0.22, "H90": 0.13, "O92": -0.12, "H93": 0.09}, "gap_eV": {"r²SCAN+rVV10": 1.89, "HSE06-D3(BJ)": 2.33}, "dipole_e_Å": 0.25}, {"state": "the path's end", "is": "a minimum", "energy_eV": -0.51, "lengths_Å": {"Si49–O89": 1.65, "O92–H90": 0.97, "Si58–H93": 1.47, "O89–H90": 2.01, "O92–H93": 2.93, "Si49–Si58": 3.61}, "bonded_neighbours_Å": {"Si49": "O84 1.64, O86 1.64, O89 1.65, Si46 2.46", "Si58": "H93 1.47, H81 1.49, Si40 2.34, Si51 2.34", "O89": "H91 0.97, Si49 1.65", "H90": "O92 0.97", "O92": "H94 0.96, H90 0.97", "H93": "Si58 1.47"}, "hirshfeld_charges_e": {"Si49": 0.43, "Si58": 0.14, "O89": -0.25, "H90": 0.11, "O92": -0.32, "H93": -0.07}, "gap_eV": {"r²SCAN+rVV10": 2.07, "HSE06-D3(BJ)": 2.5}, "dipole_e_Å": -0.23}, {"state": "the surface after the step", "is": "a minimum", "lengths_Å": {"Si49–O89": 1.65, "Si58–H93": 1.48, "Si49–Si58": 3.7}, "stiff_vibrations_per_cm": [2158, 2189, 2268, 3551, 3712, 3795], "bonded_neighbours_Å": {"Si49": "O84 1.64, O86 1.64, O89 1.65, Si46 2.46", "Si58": "H93 1.48, H81 1.49, Si40 2.34, Si51 2.34", "O89": "H91 0.96, Si49 1.65", "H93": "Si58 1.48"}, "hirshfeld_charges_e": {"Si49": 0.43, "Si58": 0.13, "O89": -0.26, "H93": -0.07}, "gap_eV": {"r²SCAN+rVV10": 2.05, "HSE06-D3(BJ)": 2.48}, "band_edges_from_the_vacuum_eV": {"r²SCAN+rVV10": {"highest_filled": -5.0, "lowest_empty": -2.95}, "HSE06-D3(BJ)": {"highest_filled": -5.25, "lowest_empty": -2.77}}, "dipole_e_Å": 0.2}, {"state": "the leaving gas", "is": "a molecule of H₂O", "lengths_Å": {"O92–H90": 0.96}, "stiff_vibrations_per_cm": [1637, 3782, 3885], "bonded_neighbours_Å": {"H90": "O92 0.96", "O92": "H94 0.96, H90 0.96"}, "hirshfeld_charges_e": {"H90": 0.15, "O92": -0.31}, "homo_lumo_gap_eV": {"r²SCAN+rVV10": 7.19, "HSE06-D3(BJ)": 7.95}}]}, "structures": {"about": "Positions in Å of the reacting groups and the atoms that hold them, with the vacuum along +z. The minima and saddles are r²SCAN+rVV10's. The slab is periodic in its plane, so two bonded atoms may be printed a cell apart.", "the path's start": "Si40 7.64 6.76 12.97; Si46 5.84 2.67 13.10; Si49 6.18 3.65 15.27; Si51 9.68 4.15 14.82; Si58 7.71 5.42 14.91; H81 7.84 6.34 16.09; O84 7.03 2.68 16.31; O86 4.78 3.76 16.13; O89 4.93 4.07 18.74; H90 5.24 5.00 18.68; H91 4.09 4.10 19.21; O92 5.83 6.60 18.20; H93 6.75 6.60 17.91; H94 5.35 6.91 17.43", "the saddle": "Si40 7.68 6.77 12.97; Si46 5.83 2.71 13.26; Si49 6.08 3.08 15.74; Si51 9.66 4.16 14.77; Si58 7.80 5.57 14.98; H81 8.51 6.63 15.81; O84 7.32 3.06 16.81; O86 5.50 1.53 15.92; O89 4.95 3.88 16.75; H90 5.33 5.14 17.23; H91 4.02 3.66 16.59; O92 5.91 6.03 17.38; H93 6.59 5.85 16.55; H94 5.37 6.78 17.08", "the path's end": "Si40 7.71 6.84 12.93; Si46 5.79 2.63 13.25; Si49 5.93 2.88 15.69; Si51 9.68 4.16 14.86; Si58 7.98 5.76 14.99; H81 8.40 6.79 15.98; O84 7.40 3.18 16.33; O86 5.58 1.33 16.12; O89 4.93 3.81 16.62; H90 5.64 5.36 17.69; H91 3.99 3.64 16.56; O92 5.98 6.14 18.14; H93 6.64 5.30 15.41; H94 5.75 6.87 17.56"}, "run_times": ["relaxations with the learned potential PET-MAD and D3(BJ), 2 runs (85 to 88 atoms): 46 to 377 s each on 8 vCPUs (AMD EPYC).", "search for the lowest product with the learned potential PET-MAD and D3(BJ), 3 runs (88 to 94 atoms): 361 to 696 s each on 16 vCPUs (AMD EPYC).", "search for the step's paths with the learned potential PET-MAD and D3(BJ) (94 atoms): 7,476 s on 16 vCPUs (AMD EPYC).", "starts for a second search with the learned potential PET-MAD and D3(BJ) (94 atoms): 381 s on 8 vCPUs (AMD EPYC).", "searches for saddles and their ends with a learned potential, and not DFT (94 atoms): 144 s on one shared H100.", "first guesses at the step's saddles with the learned potential PET-MAD and D3(BJ) (91 atoms): 194 s on 16 vCPUs (AMD EPYC).", "relaxations with a learned potential, and not DFT (91 atoms): 45 s on one shared H100.", "checks of the proposed structures with the learned potential PET-MAD and D3(BJ) (91 atoms): 23 s on 8 vCPUs (AMD EPYC).", "search for adsorbed complexes with the learned potential PET-MAD and D3(BJ), 2 runs (94 atoms): 718 to 810 s each on 16 vCPUs (AMD EPYC, Intel Xeon).", "single points of a molecule or a capped cluster in HSE06-D3(BJ), ωB97M-V, r²SCAN+rVV10, in a triple-zeta basis, in PySCF, 7 runs (3 to 25 atoms): 11 to 210 s each on 8 vCPUs (AMD EPYC).", "CCSD(T) of a molecule or a capped cluster in a triple-zeta basis, with MP2 in a quadruple-zeta one, in PySCF, 5 runs (19 to 25 atoms): 436 to 1,354 s each on 16 vCPUs (AMD EPYC, Intel Xeon).", "CCSD(T) of a molecule or a capped cluster in a triple-zeta basis, with MP2 in a quadruple-zeta one, in PySCF, 2 runs (3 atoms): 5 to 6 s each on 8 vCPUs (AMD EPYC)."]}